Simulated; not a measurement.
{"formula": "HfO2", "space_group": "Pbca", "property": "electronic permittivity and Born charges", "method": {"name": "HSE06 perturbation theory, with the ions held, on the structure from r²SCAN", "program": "dft", "known_error": "In our tests of HSE06 on 19 crystals without moments, the electronic permittivity was typically 2% from the measured one, and at worst 35% too low."}, "notes": ["The indices and the reflectance, at normal incidence, hold well below the gap and above the vibrations, and the polarisability is by Clausius and Mossotti's relation. A single permittivity is a mean over directions, and the single index and the reflectance follow from the mean electronic permittivity. The principal indices are listed lowest first, and the birefringence is their spread.", "Tensors have x along a and y in the plane of a and b, and a Born tensor is that of the atom at its site's listed position, with a row for each direction of the field. An element's sites are numbered in the structure's order.", "The structure's stability wasn't tested in HSE06.", "The values leave out spin–orbit coupling.", "The remaining notes are on the crystal's structure and ground state.", "The measured crystal that matches it was made under high pressure, and may be only metastable at normal pressure.", "A real form can lie above another if it is made at high pressure or temperature. DFT can also misrank two forms, as r²SCAN puts rutile above anatase, and hcp Co above bcc.", "The gap in r²SCAN is typically 20 to 30% too narrow, by our tests."], "structure": {"cell": {"a": 5.063, "b": 10.012, "c": 5.23}, "sites": [["Hf", "8c", 0.2453, 0.1155, 0.0351], ["O", "8c", 0.0023, 0.0229, 0.7385], ["O", "8c", 0.1275, 0.7102, 0.3742]], "relaxed_in": "r²SCAN", "starting_structure": "a measured one from the Crystallography Open Database"}, "values": {"electronic_permittivity": 4.44, "refractive_index": 2.11, "principal_refractive_indices": [2.084, 2.109, 2.13], "birefringence": 0.046, "reflectance_below_the_gap": 0.127, "electronic_polarisability_Å3_per_formula_unit": 4.23, "electronic_permittivity_tensor": [[4.34, 0, 0], [0, 4.54, 0], [0, 0, 4.45]], "born_charges_e": [{"site": "Hf", "mean": 5.15, "tensor": [[4.89, 0.23, -0.06], [0.05, 5.35, 0.34], [-0.12, 0.01, 5.2]]}, {"site": "O1", "mean": -2.55, "tensor": [[-2.49, 0.05, -0.31], [0.08, -2.45, 0.04], [-0.27, 0.01, -2.7]]}, {"site": "O2", "mean": -2.6, "tensor": [[-2.41, -0.56, 0.3], [-0.61, -2.9, -0.76], [0.3, -0.92, -2.5]]}]}, "measured": ["Measured on HfO2 (phase not stated): electronic permittivity 4 (from refractive index squared).", "Measured on HfO2 (phase not stated): electronic permittivity 4 (refractive index squared).", "Measured on HfO2 (phase not stated): refractive index 1.95 (infrared).", "Measured on HfO2 (phase not stated): refractive index 2.08 (at 600 nm, 298 K)."], "ground_state": {"method": "r²SCAN", "program": "dft", "energy_above_hull_meV_per_atom": 15, "magnetic_order": "none"}, "notes_on_the_results": {"notes": ["The field's k-mesh was a little too coarse. So the response is corrected by two thirds of the change that r²SCAN shows from that mesh to a converged one, since HSE06's electronic permittivity changed by about that share in our tests. Uncorrected, its mean is 4.38.", "The remaining notes are on the crystal's structure and ground state.", "The crystal lies 15 meV per atom above another structure of this formula, a measured one (COD 1528988) in space group P2_1/c."]}, "run_times": {"this_property": ["HSE06 single point (24 atoms, 8 k-points): 44 s on 16 vCPUs (AMD EPYC).", "HSE06 DFPT permittivity and Born charges with their ground state (24 atoms, 8 k-points): 4.6 min on 16 vCPUs (AMD EPYC).", "r²SCAN DFPT permittivity and Born charges with their ground state (24 atoms, 8 k-points): 1.7 min on 4 vCPUs (AMD EPYC).", "r²SCAN DFPT permittivity and Born charges with their ground state (24 atoms, 48 k-points): 2.2 min on 16 vCPUs (AMD EPYC).", "Together these used 2.1 vCPU-hours."]}}